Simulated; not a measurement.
{"formula": "RbNaBeBr4", "space_group": "P2_1/m", "property": "spin–orbit splittings at the band edges", "method": {"name": "r²SCAN with spin–orbit coupling", "program": "dft", "known_error": "In our tests on 11 semiconductors with no atom heavier than tellurium, r²SCAN's split-off energies were typically 5% under the measured ones (in Carrier and Wei, arXiv:cond-mat/0403409), while its gaps are usually too narrow, and its spin splittings have had only one test against measurement (Sakano et al., arXiv:1205.3005)."}, "notes": ["The bands, and so the gap, were made self-consistent with spin–orbit coupling, with no atom moved.", "The crystal has an inversion, which with time reversal keeps every level twofold, so no band's spins are split.", "The remaining notes are on the crystal's structure and ground state.", "The gap of a halide in r²SCAN+rVV10 is typically 25 to 35% too narrow, by our tests."], "structure": {"cell": {"a": 6.629, "b": 7.158, "c": 9.029, "beta": 109.28}, "sites": [["Rb", "2e", 0.2305, 0.25, 0.43], ["Na", "2e", 0.2765, 0.25, 0.95], ["Be", "2e", 0.7033, 0.25, 0.8159], ["Br", "2e", 0.8855, 0.25, 0.651], ["Br", "2e", 0.9118, 0.25, 0.0577], ["Br", "4f", 0.5076, 0.505, 0.2275]], "relaxed_in": "r²SCAN+rVV10", "starting_structure": "a calculated one from the Alexandria database"}, "values": {"r²SCAN_gap_without_the_coupling_eV": 5.11, "r²SCAN_gap_with_the_coupling_eV": 5.04, "valence_top_at": "Γ", "conduction_bottom_at": "Γ", "valence_spin_splitting_meV": 0, "valence_spin_splitting_coefficient_α_eV_Å": 0, "conduction_spin_splitting_meV": 0, "conduction_spin_splitting_coefficient_α_eV_Å": 0}, "ground_state": {"method": "r²SCAN+rVV10", "program": "dft", "energy_above_hull_meV_per_atom": 6, "magnetic_order": "none"}, "notes_on_the_results": {"notes": ["Without the coupling, neither edge is a threefold level that lies clear of the other bands, so no split-off energy is given."]}, "run_times": {"this_property": ["r²SCAN single point, 2 runs (14 atoms): 10 s (24 k-points) and 21 s (96 k-points) on 4 vCPUs (Intel Xeon).", "r²SCAN single point with band energies (14 atoms, 24 k-points, bands at 84 k-points): 12 s on 16 vCPUs (Intel Xeon).", "r²SCAN single point with band energies (14 atoms, 24 k-points, bands at 5 k-points): 8 s on 4 vCPUs (Intel Xeon).", "r²SCAN+SOC single point with band energies (14 atoms, 24 k-points, with a search for the band edges over many further k-points): 18 s on 16 vCPUs (Intel Xeon).", "Together these used 11 vCPU-minutes."]}}